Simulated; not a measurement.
{"material": "amorphous Sc₁O₁.₂₉N₀.₁₄ on 4H-SiC", "family": "amorphous insulators on GaN and silicon carbide", "design": {"channel": "4H-SiC", "host": "Sc", "guest": null, "share": 0.4, "nitrogen": 0.1}, "what": "one cell of amorphous Sc₁O₁.₂₉N₀.₁₄", "formula": "Sc44N6O57", "method": "Quenched from the melt with the learned potential PET-MAD, which also gave the vibrations, and relaxed with its cell in r²SCAN (our DFT code). The gap with vibrations is from one snapshot, so its difference from the gap at rest is noisy. A gap is at Γ. It passes over one filled level for every 20 anions, and up to as many empty ones that are spread over fewer than ten atoms. Our DFT code is version 0.2.0, and VASP is version 6.6.1, in our patched build r10. PET-MAD gives forces in two ways, as the gradient of its energy and by a quicker direct prediction, which needn't agree with it. This cell was quenched with the gradient, and the glasses in the method's own check against measurements with the direct forces. The optical permittivity is from r²SCAN in VASP.", "check_against_measurements": {"summary": "Barriers for holes were compared with 18 photoemission values from three groups, mostly of simple oxides on GaN. A change of insulator within one group's values was 0.63 eV off, against 1.03 eV for predicting no change, but among the metal oxides alone it was hardly better than predicting no change. Barriers for electrons failed the same check (1.6 eV off, no better than no change), and oxynitrides, the interface's own dipole and the other properties are unchecked.", "properties": {"barrier for holes": {"bar": "missed, with an error in a change of 0.63 eV, where 0.5 was allowed and predicting no change gives 1.03", "least_change_taken_as_resolved": "0.65 eV"}}, "failed": {"barrier for electrons": "an error in a change of 1.63 eV, against a bar of 0.50 and 1.60 for predicting no change"}}, "known_limit": "Against 12 measured cases on GaN and SiC, ten of this method's conduction edges were within about 0.8 eV, as often high as low. MgO's was about 3 eV too low, and that of an oxide of Al and Ti 1.5 eV too high. So a change in the barrier for electrons between insulators was no better than predicting none.", "caveats": ["By our own rule, a cell is partly crystallised if its cations' strongest Bragg peak is over half a perfect crystal's. Glassy ones have 0.15 to 0.4 of it, and some lie between.", "The hybrid's gaps of these glasses can miss those of real films by about 2 eV either way. Silica's is 9.9 eV against a measured 8.9 (Afanas'ev and Stesmans, 2000), and MgO's barriers on GaN are 2.3 eV for holes and 0.1 for electrons, against a measured 1.2 and 2.8 (Supardan and colleagues, 2019)."], "quench_ps": 13.8, "partly_crystallised": false, "density_g_cm3": 3.589, "optical_permittivity_zz": 4.401, "gap_ev": {"r2scan": 3.659, "hse06": 4.685, "dielectric_dependent_pbe0": 5.238, "dielectric_dependent_pbe0_with_vibrations": 5.015}, "cations": {"Sc": {"anions_around": 5.591, "median_bond_angstrom": 2.101}}, "largest_force_left_ev_angstrom": 0.028, "structure_from_learned_potential": {"lattice_angstrom": [[11.149, 0.0, 0.0], [0.0, 11.149, 0.0], [0.0, 0.0, 11.149]], "sites_fractional": [["O", 0.0657, 0.7799, 0.6786], ["Sc", 0.1457, 0.3676, 0.5546], ["O", 0.1965, 0.2894, 0.9755], ["O", 0.8254, 0.7543, 0.2071], ["N", 0.6466, 0.7137, 0.489], ["O", 0.1508, 0.7741, 0.4134], ["Sc", 0.0028, 0.4535, 0.2921], ["Sc", 0.6258, 0.0439, 0.7064], ["Sc", 0.027, 0.2634, 0.0419], ["Sc", 0.8842, 0.9311, 0.2595], ["Sc", 0.7981, 0.1472, 0.9734], ["Sc", 0.4619, 0.1911, 0.2285], ["Sc", 0.9718, 0.1578, 0.4993], ["N", 0.9511, 0.3296, 0.5835], ["O", 0.4802, 0.3604, 0.1396], ["O", 0.7665, 0.9664, 0.3912], ["Sc", 0.0084, 0.9841, 0.0182], ["O", 0.4217, 0.0855, 0.073], ["O", 0.3323, 0.6212, 0.2824], ["Sc", 0.4691, 0.4634, 0.9858], ["O", 0.6444, 0.2333, 0.2555], ["O", 0.535, 0.5, 0.7532], ["Sc", 0.2519, 0.1158, 0.0026], ["Sc", 0.8191, 0.4614, 0.9735], ["O", 0.9988, 0.4193, 0.9215], ["O", 0.3323, 0.1387, 0.8291], ["O", 0.5094, 0.749, 0.1666], ["Sc", 0.5087, 0.7962, 0.8779], ["N", 0.5676, 0.9734, 0.5478], ["Sc", 0.7512, 0.8687, 0.5424], ["Sc", 0.6439, 0.0998, 0.4126], ["Sc", 0.7912, 0.6703, 0.3678], ["O", 0.4755, 0.315, 0.8803], ["Sc", 0.6216, 0.3369, 0.7589], ["O", 0.4441, 0.6464, 0.9543], ["O", 0.9992, 0.0338, 0.6228], ["O", 0.0297, 0.8599, 0.157], ["O", 0.1482, 0.6737, 0.9831], ["Sc", 0.1625, 0.4914, 0.9726], ["O", 0.83, 0.3002, 0.062], ["Sc", 0.3928, 0.0231, 0.456], ["N", 0.9608, 0.1554, 0.8906], ["Sc", 0.2991, 0.3159, 0.787], ["Sc", 0.3303, 0.433, 0.252], ["O", 0.1328, 0.2714, 0.7268], ["O", 0.5334, 0.0293, 0.2903], ["Sc", 0.1575, 0.1608, 0.2911], ["O", 0.9079, 0.7871, 0.4872], ["Sc", 0.8083, 0.7825, 0.8408], ["O", 0.2821, 0.8459, 0.1376], ["O", 0.1269, 0.5518, 0.5857], ["Sc", 0.3326, 0.6808, 0.1006], ["O", 0.4239, 0.8313, 0.3881], ["O", 0.0355, 0.0014, 0.3643], ["Sc", 0.4866, 0.3419, 0.5188], ["N", 0.8586, 0.0565, 0.1234], ["O", 0.8132, 0.4034, 0.291], ["O", 0.4971, 0.9751, 0.8221], ["O", 0.8191, 0.6538, 0.7055], ["O", 0.8337, 0.6403, 0.9836], ["O", 0.3856, 0.6396, 0.5528], ["Sc", 0.8275, 0.2253, 0.2363], ["O", 0.2717, 0.971, 0.5875], ["O", 0.6578, 0.5969, 0.2664], ["O", 0.1361, 0.2133, 0.4591], ["O", 0.3203, 0.7857, 0.792], ["O", 0.014, 0.2786, 0.2329], ["Sc", 0.5028, 0.655, 0.3424], ["Sc", 0.4345, 0.9063, 0.2182], ["Sc", 0.3212, 0.9663, 0.7587], ["Sc", 0.3849, 0.6045, 0.7363], ["O", 0.1741, 0.4575, 0.3712], ["O", 0.2917, 0.2586, 0.2363], ["Sc", 0.9522, 0.326, 0.7684], ["Sc", 0.6807, 0.6847, 0.0976], ["O", 0.4605, 0.193, 0.4251], ["Sc", 0.2343, 0.6201, 0.4512], ["O", 0.9045, 0.5489, 0.4407], ["Sc", 0.6301, 0.4185, 0.2255], ["O", 0.8099, 0.2001, 0.4245], ["O", 0.6606, 0.4302, 0.5665], ["O", 0.7586, 0.9193, 0.7201], ["Sc", 0.4916, 0.8003, 0.5557], ["Sc", 0.1355, 0.7946, 0.8452], ["O", 0.6477, 0.5005, 0.0477], ["Sc", 0.8112, 0.3826, 0.4802], ["O", 0.0222, 0.5364, 0.1418], ["N", 0.1672, 0.9764, 0.8807], ["Sc", 0.6566, 0.597, 0.6455], ["O", 0.6601, 0.1578, 0.8588], ["O", 0.5852, 0.2154, 0.6347], ["O", 0.3341, 0.3608, 0.6115], ["O", 0.9613, 0.8305, 0.9234], ["Sc", 0.4933, 0.1384, 0.9183], ["O", 0.2805, 0.4903, 0.835], ["O", 0.6674, 0.8043, 0.9541], ["O", 0.4869, 0.4502, 0.3625], ["Sc", 0.1663, 0.8846, 0.2726], ["Sc", 0.9781, 0.7019, 0.0758], ["Sc", 0.0824, 0.0979, 0.7671], ["O", 0.2851, 0.0201, 0.3081], ["O", 0.7841, 0.3862, 0.8154], ["O", 0.3047, 0.4991, 0.0831], ["Sc", 0.9708, 0.6447, 0.5941], ["O", 0.5453, 0.7285, 0.7207], ["O", 0.1162, 0.0994, 0.1115], ["Sc", 0.0757, 0.8916, 0.5352]]}, "structure_after_r2scan": {"lattice_angstrom": [[11.18, 0.108, 0.133], [0.108, 11.302, 0.237], [0.133, 0.237, 10.897]], "sites_fractional": [["O", 0.0557, 0.7829, 0.6787], ["Sc", 0.147, 0.3629, 0.5514], ["O", 0.1989, 0.2847, 0.9763], ["O", 0.8208, 0.7539, 0.2001], ["N", 0.6387, 0.7083, 0.484], ["O", 0.1471, 0.7721, 0.4246], ["Sc", 0.0018, 0.448, 0.2964], ["Sc", 0.6301, 0.0385, 0.7062], ["Sc", 0.0286, 0.2612, 0.043], ["Sc", 0.884, 0.9221, 0.275], ["Sc", 0.7983, 0.1553, 0.9754], ["Sc", 0.4625, 0.1933, 0.2265], ["Sc", 0.9712, 0.1544, 0.5002], ["N", 0.9526, 0.3225, 0.5804], ["O", 0.4838, 0.3609, 0.1356], ["O", 0.7615, 0.9777, 0.3967], ["Sc", 0.006, 0.9857, 0.0225], ["O", 0.4228, 0.0836, 0.0761], ["O", 0.3311, 0.6214, 0.2824], ["Sc", 0.4736, 0.4647, 0.9761], ["O", 0.6426, 0.234, 0.2629], ["O", 0.5399, 0.5013, 0.7721], ["Sc", 0.2524, 0.1091, 0.0046], ["Sc", 0.8196, 0.4629, 0.9698], ["O", 0.0006, 0.4202, 0.9235], ["O", 0.3325, 0.1393, 0.8249], ["O", 0.51, 0.7542, 0.1559], ["Sc", 0.514, 0.7968, 0.8793], ["N", 0.5539, 0.9687, 0.5548], ["Sc", 0.7431, 0.8596, 0.5358], ["Sc", 0.6379, 0.1078, 0.421], ["Sc", 0.7862, 0.66, 0.3631], ["O", 0.4752, 0.3106, 0.8767], ["Sc", 0.6254, 0.3336, 0.7532], ["O", 0.4403, 0.6473, 0.9485], ["O", 0.0072, 0.0362, 0.6323], ["O", 0.0288, 0.8573, 0.1648], ["O", 0.151, 0.6776, 0.9841], ["Sc", 0.1598, 0.4965, 0.9784], ["O", 0.8283, 0.3024, 0.0649], ["Sc", 0.394, 0.0229, 0.4516], ["N", 0.9634, 0.1607, 0.8917], ["Sc", 0.2986, 0.3197, 0.7923], ["Sc", 0.3297, 0.4323, 0.2533], ["O", 0.1352, 0.2808, 0.7293], ["O", 0.5282, 0.031, 0.296], ["Sc", 0.1598, 0.1597, 0.2925], ["O", 0.8893, 0.7814, 0.4553], ["Sc", 0.8208, 0.7815, 0.8323], ["O", 0.2835, 0.8498, 0.1347], ["O", 0.1179, 0.5477, 0.5846], ["Sc", 0.3284, 0.6834, 0.098], ["O", 0.4215, 0.8299, 0.3829], ["O", 0.0365, 0.0001, 0.3728], ["Sc", 0.4859, 0.3384, 0.5156], ["N", 0.8577, 0.0581, 0.1286], ["O", 0.8107, 0.4022, 0.292], ["O", 0.4987, 0.9744, 0.8291], ["O", 0.8204, 0.658, 0.6947], ["O", 0.8419, 0.639, 0.9794], ["O", 0.3807, 0.6395, 0.5586], ["Sc", 0.8269, 0.2223, 0.2414], ["O", 0.2655, 0.971, 0.5879], ["O", 0.6536, 0.5939, 0.2621], ["O", 0.1391, 0.2075, 0.464], ["O", 0.3214, 0.7913, 0.7868], ["O", 0.0126, 0.2755, 0.2374], ["Sc", 0.5006, 0.6569, 0.3392], ["Sc", 0.4359, 0.9122, 0.2107], ["Sc", 0.3272, 0.9694, 0.7593], ["Sc", 0.3873, 0.6116, 0.748], ["O", 0.1745, 0.4547, 0.3714], ["O", 0.2921, 0.2601, 0.2362], ["Sc", 0.956, 0.3296, 0.7687], ["Sc", 0.6839, 0.6842, 0.0927], ["O", 0.4523, 0.1927, 0.4264], ["Sc", 0.2339, 0.617, 0.4547], ["O", 0.9026, 0.5422, 0.4409], ["Sc", 0.6298, 0.4186, 0.2232], ["O", 0.8072, 0.2005, 0.4323], ["O", 0.6552, 0.4302, 0.5743], ["O", 0.7625, 0.916, 0.7088], ["Sc", 0.4849, 0.7959, 0.5542], ["Sc", 0.1347, 0.8012, 0.8438], ["O", 0.649, 0.5047, 0.0426], ["Sc", 0.8071, 0.3773, 0.4846], ["O", 0.0257, 0.5388, 0.145], ["N", 0.1703, 0.9785, 0.8824], ["Sc", 0.6575, 0.5958, 0.65], ["O", 0.6622, 0.1533, 0.8565], ["O", 0.5994, 0.2094, 0.6215], ["O", 0.3355, 0.3608, 0.6098], ["O", 0.9631, 0.8358, 0.927], ["Sc", 0.4931, 0.1367, 0.9148], ["O", 0.2829, 0.4921, 0.8381], ["O", 0.6747, 0.8006, 0.9428], ["O", 0.4862, 0.4485, 0.3603], ["Sc", 0.1668, 0.8841, 0.2743], ["Sc", 0.9758, 0.7055, 0.0795], ["Sc", 0.0911, 0.1073, 0.7668], ["O", 0.2826, 0.0172, 0.3052], ["O", 0.7835, 0.3833, 0.8147], ["O", 0.3041, 0.5014, 0.0834], ["Sc", 0.9725, 0.6555, 0.5771], ["O", 0.5474, 0.7267, 0.721], ["O", 0.1141, 0.0961, 0.1155], ["Sc", 0.0993, 0.906, 0.5451]]}, "run_times": ["r²SCAN and HSE06 on the channel's crystal in our DFT code (8 atoms): 8 s on 16 vCPUs (Intel Xeon).", "melt and quench of the insulator on the channel with PET-MAD, 10 runs (279 atoms): 700 to 2,378 s each on 16 vCPUs (AMD EPYC, Intel Xeon).", "r²SCAN relaxation of the stack in our DFT code, 10 runs (375 atoms): 166 to 859 s each on 16 vCPUs (AMD EPYC, Intel Xeon).", "melt, quench and vibrations of the glass with PET-MAD, on its energy's gradient, 6 runs (107 atoms): 2,991 to 4,789 s each on 4 vCPUs (AMD EPYC).", "r²SCAN relaxation of the glass in our DFT code, 6 runs (107 atoms): 149 to 299 s each on 16 vCPUs (AMD EPYC, Intel Xeon).", "levels of the glass in our DFT code, once with HSE06 and twice with dielectric-dependent PBE0, 6 runs (107 atoms): 268 to 497 s each on 16 vCPUs (AMD EPYC, Intel Xeon)."]}